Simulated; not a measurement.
{"formula": "Sm2US5", "space_group": "Pnma", "property": "orbital make-up of the electronic states", "method": {"name": "r²SCAN, with Löwdin's projections of the states", "program": "our DFT code", "known_error": "In our tests on 61 crystals, our DFT code and VASP agreed within 0.05 eV on a centre and 1 point on a share nine times in ten, but another choice of orbitals often changes a share by 10 to 60% of itself, and typically moves a centre by 0.1 eV, or by 0.3 for an early metal's d and 0.7 for a metal's p."}, "notes": ["Our DFT code projects the states on free atoms' orbitals, made orthogonal by Löwdin's method, and our own script averages over energy, so counts and shares are approximate.", "A shell's centre is the mean energy of the middle 80% of its filled states, over all its element's atoms, and its marks are the means around their 10% and 90% points. Its count includes its share of the bonds, so a formally empty shell has one too.", "In reality the 5f states of U are much changed by spin–orbit coupling and by correlation, which are left out, so their figures are only a rough guide.", "The shares of the highest filled and the lowest empty state are means over any states that are degenerate with them. Those within 0.3 eV can differ, since a flatter band nearby can outweigh that state.", "The rest of the states lies in shells that aren't named, such as most elements' outer s, or in no orbital, as between the atoms. Most metals' empty p shells aren't projected on, so their neighbours' counts and shares take in part of that weight.", "The d shells of Sm and U are wide enough to take in part of the neighbours' states, so their weight in the filled states can be too high.", "The remaining notes are on the crystal's structure and ground state.", "Sm is calculated as trivalent, with its 4f electrons held in the core, so their moment and levels are left out. Its PAW file is pslibrary's, regenerated with an added f projector that was set by agreement with VASP.", "Sm's empty 4f level may really lie below the conduction band, and narrow the gap.", "A partly filled 5f shell has several states in r²SCAN, and a calculation can end in one that is up to 0.1 eV per atom above the lowest, with another gap and another ranking of the magnetic orders.", "The ground state's moments on uranium are the spins alone, without the orbital moments that spin–orbit coupling brings. The real moments on uranium, and their order, may be quite different, or they may vanish.", "r²SCAN puts the filled 5f levels of uranium too high and the empty ones too low, so the real gap may be much wider than r²SCAN's.", "The ground state's band edges weren't searched for again with spin–orbit coupling, so its gap with that may be too wide. The ground state's two gaps alone don't show whether spin–orbit coupling has inverted the bands.", "With spin–orbit coupling a gap in r²SCAN is usually too narrow, unless the bands are inverted, so it needn't be nearer the real one than the gap without.", "The ground state's values with spin–orbit coupling are our DFT code's without it, plus the changes that VASP finds in r²SCAN, since our DFT code can't add it with our PAW files that hold 4f electrons in the core.", "r²SCAN can choose the wrong magnetic order, or give one to a crystal that really has none."], "caution": "The crystal's structure or ground state is in some doubt; see the notes after the results.", "structure": {"cell": {"a": 11.834, "b": 8.061, "c": 7.486}, "sites": [["Sm", "8d", 0.1779, 0.0006, 0.0181], ["U", "4c", 0.4893, 0.25, 0.0749], ["S", "4c", 0.2153, 0.25, 0.2993], ["S", "4c", 0.3148, 0.25, 0.8272], ["S", "4c", 0.4995, 0.25, 0.4585], ["S", "8d", 0.0982, 0.0425, 0.6605]], "relaxed_in": "r²SCAN", "starting_structure": "a calculated one from the Materials Project"}, "values": {"filled_shells": {"Sm 5d": {"electrons_per_atom": 1.8, "centre_eV": null, "lower_mark_eV": null, "upper_mark_eV": -2.2}, "U 6d": {"electrons_per_atom": 2.4, "centre_eV": null, "lower_mark_eV": null, "upper_mark_eV": -2.3}, "U 5f": {"electrons_per_atom": 2.8, "centre_eV": -1.04, "lower_mark_eV": -3.1, "upper_mark_eV": -0.2}, "S 3p": {"electrons_per_atom": 4.6, "centre_eV": -3.27, "lower_mark_eV": -4.9, "upper_mark_eV": -1.8}}, "shares_within_0.3_eV_of_the_valence_band_top_percent": {"U 5f": 78, "S 3p": 16, "Sm 5d": 3, "U 6d": 2, "the rest": 2}, "shares_within_0.3_eV_of_the_conduction_band_bottom_percent": {"U 5f": 78, "Sm 5d": 8, "S 3p": 6, "U 6d": 4, "the rest": 3}, "shares_of_the_highest_filled_state_percent": {"U 5f": 71, "S 3p": 24, "U 6d": 2, "Sm 5d": 2, "the rest": 2}, "shares_of_the_lowest_empty_state_percent": {"U 5f": 51, "Sm 5d": 33, "U 6d": 7, "S 3p": 4, "the rest": 6}, "other_spins_edge_below_the_valence_band_top_eV": 1.12, "other_spins_edge_above_the_conduction_band_bottom_eV": 0.36, "top_and_bottom_have_opposite_spins": false}, "ground_state": {"method": "r²SCAN", "program": "our DFT code", "energy_above_hull_meV_per_atom": 0, "magnetic_order_without_4f_moments": "ferromagnetic", "kind_of_order_is_decided_in_this_method": false}, "notes_on_the_results": {"notes": ["Part of Sm 5d lies far down, among the s bands, which pull its lower mark down to −12.1 eV, and can pull its centre too, which comes out at −4.44 eV, so neither is given as a value.", "Part of U 6d lies far down, among the s bands, which pull its lower mark down to −13.0 eV, and can pull its centre too, which comes out at −5.41 eV, so neither is given as a value.", "Energies are from the valence-band top, and states are counted down to −12 eV, or −17 for Sm 5d, U 6d and S 3p. A shell may have gaps between its marks, so its centre is a mean and needn't be a level. Weight in a distant band can pull a mark far out, and the centre too.", "The remaining notes are on the crystal's structure and ground state.", "The magnetic order is undecided, since the lowest states are too close to rank with confidence.", "The gap depends on the order: in r²SCAN and on the same k-points, another state, with opposed spins and no net moment, has a gap that is 0.10 eV wider."]}, "run_times": {"this_property": ["Our DFT code, r²SCAN single point with density of states (32 atoms, 48 k-points, 280-point k-mesh for the density of states, spin-polarised): 4.8 min on 16 vCPUs (AMD EPYC)."]}}